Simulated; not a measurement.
{"formula": "Sr8AgBi5", "space_group": "I-4", "property": "refractive index and optical absorption", "method": {"name": "r²SCAN+rVV10 by independent particles, moved to HSE06's gap, without excitons, local fields, phonons or spin–orbit coupling", "program": "dft", "known_error": "In our tests on 54 crystals with direct gaps over 1.2 eV, it missed the refractive index measured below the gap by 3% on average, while Abbe numbers were about a quarter too high, and absorption near the edge was often only half the measured."}, "notes": ["If p, d or f levels of Bi form a band edge, spin–orbit coupling mixes them, which can brighten a weak or forbidden transition, though not one that parity forbids.", "The onsets share the error of HSE06's gap. In our tests on 56 compounds of Tl, Pb or Bi, HSE06 without spin–orbit coupling missed the measured gap by 0.5 eV on average, and was usually too wide.", "Coordinates of k are in the reciprocal axes of the conventional cell.", "The remaining notes are on the crystal's structure and ground state.", "With spin–orbit coupling a gap in r²SCAN+rVV10 is usually too narrow, so it needn't be nearer the real one than the gap without."], "caution": "Some of these results are doubtful; see the notes after them.", "values": {"refractive_index_at_long_wavelengths": 3.4, "electronic_permittivity": 11.5, "refractive_index_at_589_nm": 3.49, "refractive_index_at_589_nm_by_polarisation": {"across c": 3.66, "along c": 3.14}, "birefringence_at_long_wavelengths": 0.129, "birefringence_at_589_nm": 0.517, "abbe_number": null, "onset_of_direct_absorption_at_1_per_μm_eV": 1.3, "onset_above_band_gap_eV": 0.18, "onset_of_direct_absorption_at_10_per_μm_eV": 1.32, "direct_absorption_at_589_nm_per_μm": 38, "efficiency_of_an_ideal_solar_cell_0.5_μm_thick_by_direct_absorption_percent": 27.2}, "structure": {"cell": {"a": 10.087, "c": 10.084}, "sites": [["Sr", "8g", 0.0722, 0.3292, 0.9505], ["Sr", "8g", 0.0755, 0.183, 0.3145], ["Ag", "2a", 0, 0, 0], ["Bi", "2c", 0, 0.5, 0.25], ["Bi", "8g", 0.1315, 0.2507, 0.6324]], "relaxed_in": "r²SCAN+rVV10", "starting_structure": "a calculated one from the Alexandria database"}, "ground_state": {"method": "r²SCAN+rVV10", "program": "dft", "energy_above_hull_meV_per_atom": 19, "magnetic_order": "none"}, "notes_on_the_results": {"notes": ["Every transition is moved up by 0.21 eV, which makes the least direct gap 1.30 eV, as in HSE06. The band gap in HSE06 is 1.12 eV, and without phonons nothing is absorbed between the two.", "The transition across r²SCAN+rVV10's least direct gap, at a point near k = (0.44, 0, 0.11), is weak: its Kane energy 2|p|²/m is 0.13 eV, as a mean over polarisations (0.19 across c and 0.02 along c). The first transition at that point whose mean Kane energy is 1 eV or more lies 1.05 eV higher. But absorption is strong just above that gap, so the transition across the least direct gap doesn't describe the edge.", "Up to 8 eV, the mean ε₂, smoothed by 0.1 eV, has a peak of 15 at 2.7 eV.", "Light of 589 nm lies above the direct gap, so the index there is the real part of a complex one, which we haven't tested and which can change fast with the wavelength. The mean index doesn't rise from 656 nm to 486, where it is 3.84 and 3.72, so it has no Abbe number.", "Sunlight (AM1.5G) offers 43.6 mA/cm² above the band gap of 1.12 eV, of which a film 500 nm thick on a mirror, with no reflection at its front, absorbs 35.8 by direct transitions. With only the radiative loss of a perfect absorber with that gap, a film's efficiency would be 27.2%.", "Spin–orbit coupling, which is left out, narrows the least direct gap by 0.38 eV, and may move the onsets by as much. A solar cell's efficiency could be far from this one.", "The remaining notes are on the crystal's structure and ground state.", "At its size, the gap in r²SCAN+rVV10 is typically 20 to 40% too narrow, by our tests, and can be under half the real one."]}, "run_times": {"this_property": ["HSE06 single point with band energies (14 atoms, 3×3×3 k-mesh, bands at 7 k-points): 60 s on 16 vCPUs (Intel Xeon).", "r²SCAN+rVV10 single point with independent-particle optics (14 atoms, 4×4×4 k-mesh, 214 bands, k·p interpolation between the k-points): 2.9 min on 4 vCPUs (Intel Xeon).", "r²SCAN+rVV10 single point with independent-particle optics (14 atoms, 4×4×4 k-mesh, 1 k-point for the optics, 65 empty bands): 97 s on 4 vCPUs (Intel Xeon).", "Together these used 34 vCPU-minutes."]}}